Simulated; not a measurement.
{"formula": "LaAgAu", "space_group": "P-6m2", "property": "optical response and colour of a metal", "method": {"name": "r²SCAN", "program": "dft", "known_error": "In our tests on 21 metals, its reflectance near 633 nm missed the measured one by 4 percentage points in the median, but by 19 to 28 in copper, TiN and AuAl₂, and in an earlier test by 38 in VN."}, "notes": ["The spectrum is that of independent particles, without local fields or spin–orbit coupling. The free electrons' damping isn't calculated, but taken as 0.1 eV. The transitions between bands are smeared by 0.1 eV, and their lifetimes, which would smooth peaks and dips, are left out.", "A reflectance is a flat surface's at normal incidence, and the colour is that of its mirror reflection in daylight. They and ε are means over polarisations. The film is free-standing and has that mean ε, and the sunlight is AM1.5G. The sphere is far smaller than the wavelength, and a value for a range is a mean over photon energy. The dip is the lowest clear local minimum from 390 to 750 nm, and its place is only rough.", "r²SCAN puts the filled d bands of Ag and Au too high, so any transitions from them begin too low, in a true metal by some tenths of an eV. r²SCAN misplaces the f levels of La, so the transitions from or to them are unreliable.", "The lowest plasmon is taken as the first energy at which ε₁ rises through zero with an ε₂ under 2, or under 5 if that zero is sharp. The strongest peak of energy loss can lie far higher. Over 8 eV ε₁ often grazes zero, so the plasmon can be many eV wide, and another zero could have counted. Its energy hasn't been tested against measurement."], "caution": "The crystal's structure or ground state is in some doubt; see the notes after the results.", "values": {"unscreened_plasma_energy_of_free_electrons_eV": 4.76, "least_unscreened_plasma_energy_over_polarisations_eV": 4.0, "polarisation_of_plasmon_and_onset": "across c", "lowest_plasmon_eV": 10.57, "interband_onset_eV": null, "reflectance_percent": {"450 nm": 54, "550 nm": 55, "633 nm": 64, "650 nm": 68}, "permittivity_at_633_nm": {"ε1": -7.7, "ε2": 7.8}, "dip_in_reflectance": {"wavelength_nm": 560, "reflectance_percent": 55}, "interband_ε2": {"0.5 eV": 51, "0.75 eV": 46, "1 eV": 39, "1.25 eV": 35, "1.5 eV": 22, "2 eV": 7.7, "3 eV": 4.1, "5 eV": 6.0}, "plasmonic_quality_−ε1/ε2_at_633_nm": 0.98, "colour_CIELAB": {"L*": 80, "a*": 1, "b*": 4, "C*": 4}, "sunlight_absorbed_by_an_opaque_piece_percent": 34, "daylight_through_a_10_nm_film_percent": 41, "width_of_hyperbolic_range_eV": 0.0, "absorption_of_a_small_sphere_in_water_um2_per_um3": {"400 to 700 nm": 37, "700 to 1350 nm": 3.9}, "mean_interband_ε2_from_800_to_2500_nm": 39}, "structure": {"cell": {"a": 4.758, "c": 3.748}, "sites": [["La", "1a", 0, 0, 0], ["Ag", "1d", "1/3", "2/3", 0.5], ["Au", "1f", "2/3", "1/3", 0.5]], "relaxed_in": "r²SCAN", "starting_structure": "a calculated one from the Alexandria database"}, "ground_state": {"method": "r²SCAN", "program": "dft", "energy_above_hull_meV_per_atom": 20, "magnetic_order": "none"}, "notes_on_the_results": {"notes": ["The free electrons' plasma energy is 4.76 eV (5.1 across c and 4.0 along c). The plasmon is given for light polarised across c, where the crystal conducts best. That polarisation's ε₁ first rises through zero at 3.11 eV, but with an ε₂ of 3.4 that is too damped to count as a plasmon. With such a loss a zero counts only if its width is under a fifth of its energy, and this one's width is 0.72 eV. The lowest zero that is sharp, or has little loss, is the plasmon at 10.57 eV. By axis, the lowest plasmons are: none under 8 eV (a zero at 3.11 eV is too damped) across c and 6.88 eV (a zero at 3.04 eV is too damped) along c.", "Up to 8 eV, the mean ε₂ of the transitions between bands has local peaks of 51 at 0.5 eV and 8.7 at 5.8 eV. For light polarised across c, the ε₂ of the transitions between bands is already over 1 at 0.3 eV, the lowest energy that is looked at, so no onset is given. A clear window, in which it stays under 1 just above the plasmon, is looked for only where the plasmon lies under 5 eV.", "At 633 nm, by axis, ε is −9.4 + 7.6i across c and −4.2 + 8.2i along c. Depending on the polarisation, it reflects 70% across c and 53% along c, a contrast of 17 points.", "Between 0.5 and 5 eV, a small sphere of it in water absorbs with its most prominent peak at 2.83 eV, where its cross-section for each volume is 71 μm² per μm³ and ε is −3.0 + 3.6i for the polarisation that absorbs most. The sphere's plasmon needs ε₁ near −3.5 and a small ε₂.", "From 4.59 eV to 5.82 eV, ε₁ is negative for one polarisation and positive for another, and that is the widest of several such stretches. But to count as hyperbolic it has to be larger in size than ε₂ in both, and no such range is 0.05 eV wide. Within that stretch it comes nearest at 5.70 eV, where ε is 2.0 + 9.2i across c and −1.3 + 5.9i along c.", "The remaining notes are on the crystal's structure and ground state.", "The crystal lies 20 meV per atom above another structure of this formula, one from our own calculations in space group P-62m."]}, "run_times": {"this_property": ["r²SCAN single point with independent-particle optics (3 atoms, 972 k-points, 60 bands, k·p interpolation between the k-points): 59 s on 4 vCPUs (Intel Xeon)."]}}